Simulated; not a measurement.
{"series": "Sc(cyclo[CCHCHCHCH])(Me-amd)(Cp)* → Sc(Me-amd)(Cp)* + cyclo[CCHCHCHCH]* (Me-amd is N,N'-dimethylacetamidinate, C4H9N2) (Cp is cyclopentadienyl, C5H5), on the clean faces of conductors", "what_changes": "the face", "about": "These values are gathered from the members' own records, and the series may have further members that aren't given here. A pair of members is compared in the methods that have both. The methods disagree on it if two put it in opposite orders, each by more than any stated margin, and it's otherwise too close to tell if one is within that margin. Signs are counted likewise. A percentage is null where the mean size is within the margin. Agreement between methods doesn't show that they're right.", "quantities": [{"quantity": "the reaction's energy, in eV", "methods_and_checks": ["Plane-wave PAW DFT. rev-vdW-DF2 made the structures and vibrations, from starts that learned potentials proposed, and r²SCAN+rVV10, optB88-vdW and RPBE are single points on those structures. optB88-vdW is close kin to rev-vdW-DF2, so their agreement shows little, and RPBE has no dispersion, so it binds large fragments too weakly. A star marks what is adsorbed. Each fragment is alone in its cell on a clean face, where a film that grows is crowded and rough. Energies are electronic, with no zero-point energy unless they say so. Against 9 binding energies of H, O and small molecules on Ru, Rh and Ir, derived from measurements, the mean absolute error was 0.33 eV (29% of the mean size) in rev-vdW-DF2, 0.49 (43%) in r²SCAN+rVV10, 0.33 (29%) in optB88-vdW and 0.29 (25%) in RPBE. In rev-vdW-DF2, all of them were too strong. RPBE's error is mostly that of NH₃ and two alkanes, which it binds too weakly or not at all. In rev-vdW-DF2, 7 differences between them of over 0.2 eV (0.61 on average) were 25% off, and 100% had the right sign. So rev-vdW-DF2 missed our pass mark (0.2 eV and 25%, with differences under 50% off and 85% right in sign). Trends between faces are barely tested. No measured case had a halogen, a precursor or a large ligand, or was on Mo or a compound. In all 26 whole reactions that were checked against tabulated enthalpies (of metal halides, carbonyls and RuO₄), all four methods put the way from the gaseous precursor to the film too far uphill, by a mean 1.6 to 1.9 eV a molecule (47% to 57% of the mean size). Their spread doesn't show this error, and how it's shared among the steps is unknown."], "members": [{"member": "Al₃Sc(111)", "note": "Sc(cyclo[CCHCHCHCH])(Me-amd)(Cp)* has a ring that lies on the slab, and holds its Sc by only one carbon, so it's well on the way to splitting.", "rev-vdW-DF2": 0.09, "r²SCAN+rVV10": 0.1, "optB88-vdW": 0.11, "RPBE": -0.08}, {"member": "ScSi(010)", "note": "Sc(cyclo[CCHCHCHCH])(Me-amd)(Cp)* has a ring that lies on the slab, and holds its Sc by only one carbon, so it's well on the way to splitting.", "rev-vdW-DF2": -0.04, "r²SCAN+rVV10": 0.05, "optB88-vdW": 0.0, "RPBE": -0.36}], "agreement": {"margin": 0.05, "all methods but RPBE": {"on_each_member's_sign": {"agree": 1, "disagree": 0, "too_close_to_tell": 1}, "on_each_pair's_order": {"agree": 0, "disagree": 0, "too_close_to_tell": 1}}, "all methods": {"on_each_member's_sign": {"agree": 0, "disagree": 1, "too_close_to_tell": 1}, "on_each_pair's_order": {"agree": 0, "disagree": 0, "too_close_to_tell": 1}}, "r²SCAN+rVV10 against rev-vdW-DF2": {"on_each_member's_sign": {"agree": 1, "disagree": 0, "too_close_to_tell": 1}, "on_each_pair's_order": {"agree": 0, "disagree": 0, "too_close_to_tell": 1}, "mean_difference": 0.05, "mean_absolute_difference_as_percent_of_the_mean_size": 76.9, "mean_absolute_difference_in_changes_between_members_as_percent_of_their_mean_size": 61.5}, "optB88-vdW against rev-vdW-DF2": {"on_each_member's_sign": {"agree": 1, "disagree": 0, "too_close_to_tell": 1}, "on_each_pair's_order": {"agree": 1, "disagree": 0}, "mean_difference": 0.03, "mean_absolute_difference_as_percent_of_the_mean_size": 46.2, "mean_absolute_difference_in_changes_between_members_as_percent_of_their_mean_size": 15.4}, "RPBE against rev-vdW-DF2": {"on_each_member's_sign": {"agree": 0, "disagree": 1, "too_close_to_tell": 1}, "on_each_pair's_order": {"agree": 1, "disagree": 0}, "mean_difference": -0.245, "mean_absolute_difference_as_percent_of_the_mean_size": 376.9, "mean_absolute_difference_in_changes_between_members_as_percent_of_their_mean_size": 115.4}}}, {"quantity": "the barrier, as the rise from the reactants to the highest of them, the top and the products, in eV", "methods_and_checks": ["Plane-wave PAW DFT. rev-vdW-DF2 made the structures and vibrations, from starts that learned potentials proposed, and r²SCAN+rVV10, optB88-vdW and RPBE are single points on those structures. optB88-vdW is close kin to rev-vdW-DF2, so their agreement shows little, and RPBE has no dispersion, so it binds large fragments too weakly. A star marks what is adsorbed. Each fragment is alone in its cell on a clean face, where a film that grows is crowded and rough. Energies are electronic, with no zero-point energy unless they say so. Against 15 barriers of small molecules on Ru, Rh, Ir and NiAl, derived from measurements (three are those of functionals that match molecular beams, one of them RPBE), the mean absolute error was 0.41 eV (46% of the mean size) in rev-vdW-DF2, 0.50 (55%) in r²SCAN+rVV10, 0.35 (39%) in optB88-vdW and 0.16 (18%) in RPBE. On average rev-vdW-DF2 put the 7 from the gas 0.56 eV (77%) too low, the 5 splittings on the surface 0.29 eV (31%) too low and the 3 recombinations 0.28 eV (22%) too high. In rev-vdW-DF2, 29 differences between them of over 0.2 eV (0.87 on average) were 58% off, and 86% had the right sign. So rev-vdW-DF2 missed our pass mark (0.2 eV and 25%, with differences under 50% off and 85% right in sign). RPBE met it. Trends between faces are barely tested. No measured case had a halogen, a precursor or a large ligand, or was on Mo or a silicide. In all 26 whole reactions that were checked against tabulated enthalpies (of metal halides, carbonyls and RuO₄), all four methods put the way from the gaseous precursor to the film too far uphill, by a mean 1.6 to 1.9 eV a molecule (47% to 57% of the mean size). Their spread doesn't show this error, and how it's shared among the steps is unknown."], "members": [{"member": "Al₃Sc(111)", "note": "Sc(cyclo[CCHCHCHCH])(Me-amd)(Cp)* has a ring that lies on the slab, and holds its Sc by only one carbon, so it's well on the way to splitting.", "rev-vdW-DF2": 0.51, "r²SCAN+rVV10": 0.52, "optB88-vdW": 0.53, "RPBE": 0.48}, {"member": "ScSi(010)", "note": "The saddle's mode hardly changes the reacting Sc–C distance, so it's mainly another motion, such as a turn, a slide or an approach to the slab. Sc(cyclo[CCHCHCHCH])(Me-amd)(Cp)* has a ring that lies on the slab, and holds its Sc by only one carbon, so it's well on the way to splitting.", "rev-vdW-DF2": 0.28, "r²SCAN+rVV10": 0.31, "optB88-vdW": 0.24, "RPBE": 0.16}], "agreement": {"margin": 0.05, "all methods but RPBE": {"on_each_member's_sign": {"agree": 2, "disagree": 0}, "on_each_pair's_order": {"agree": 1, "disagree": 0}}, "all methods": {"on_each_member's_sign": {"agree": 2, "disagree": 0}, "on_each_pair's_order": {"agree": 1, "disagree": 0}}, "r²SCAN+rVV10 against rev-vdW-DF2": {"on_each_member's_sign": {"agree": 2, "disagree": 0}, "on_each_pair's_order": {"agree": 1, "disagree": 0}, "mean_difference": 0.02, "mean_absolute_difference_as_percent_of_the_mean_size": 5.1, "mean_absolute_difference_in_changes_between_members_as_percent_of_their_mean_size": 8.7}, "optB88-vdW against rev-vdW-DF2": {"on_each_member's_sign": {"agree": 2, "disagree": 0}, "on_each_pair's_order": {"agree": 1, "disagree": 0}, "mean_difference": -0.01, "mean_absolute_difference_as_percent_of_the_mean_size": 7.6, "mean_absolute_difference_in_changes_between_members_as_percent_of_their_mean_size": 26.1}, "RPBE against rev-vdW-DF2": {"on_each_member's_sign": {"agree": 2, "disagree": 0}, "on_each_pair's_order": {"agree": 1, "disagree": 0}, "mean_difference": -0.075, "mean_absolute_difference_as_percent_of_the_mean_size": 19.0, "mean_absolute_difference_in_changes_between_members_as_percent_of_their_mean_size": 39.1}}}]}